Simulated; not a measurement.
{"formula": "MgZrNi4", "space_group": "F-43m", "property": "Bader charges", "method": {"name": "r²SCAN, with Bader's analysis of the density", "program": "our DFT code", "known_error": "In our tests on over 100 crystals, our DFT code's and VASP's mean charges of an element differed by 0.01 e in the median, and by about 0.3 e at most, in perchlorates, where our DFT code's match a calculation with all the electrons."}, "notes": ["A Bader charge is not an oxidation state: in a salt it's usually smaller, and in an alloy it also counts how the atoms share the space.", "Our own script averages the atoms' charges, and gives any maximum of the density on a bond between two like atoms of a non-metal or metalloid to those atoms.", "Electrons between the atoms, as in an electride, count as an atom's unless the density has a maximum there."], "values": {"mean_charges_e": {"Mg": 1.56, "Zr": 1.48, "Ni": -0.76}, "mean_basin_volumes_Å3": {"Mg": 5.5, "Zr": 14.2, "Ni": 14.8}}, "structure": {"cell": {"a": 6.803}, "sites": [["Mg", "4a", 0, 0, 0], ["Zr", "4c", 0.25, 0.25, 0.25], ["Ni", "16e", 0.6258, 0.6258, 0.6258]], "relaxed_in": "r²SCAN", "starting_structure": "a calculated one, made by putting other elements into a structure from the Materials Project or the Crystallography Open Database and relaxing it with the learned potential PET-OMat"}, "ground_state": {"method": "r²SCAN", "program": "our DFT code", "energy_above_hull_meV_per_atom": 0, "magnetic_order": "none"}, "run_times": {"this_property": ["Our DFT code, r²SCAN single point with Bader charges (6 atoms, 10×10×10 k-mesh): 16 s on 4 vCPUs (AMD EPYC)."]}}